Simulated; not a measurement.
{"formula": "K2UGeO6", "space_group": "P4_2/m", "property": "electronic permittivity and Born charges", "method": {"name": "HSE06 perturbation theory, with the ions held, on the structure from r²SCAN", "program": "dft", "known_error": "In our tests of HSE06 on 19 crystals without moments, the electronic permittivity was typically 2% from the measured one, and at worst 35% too low, but no tested crystal had Pa or a heavier actinide."}, "notes": ["The indices and the reflectance, at normal incidence, hold well below the gap and above the vibrations, and the polarisability is by Clausius and Mossotti's relation. A single permittivity is a mean over directions, and the single index and the reflectance follow from the mean electronic permittivity. The principal indices are listed lowest first, and the birefringence is their spread.", "Tensors have x along a and y in the plane of a and b, and a Born tensor is that of the atom at its site's listed position, with a row for each direction of the field. An element's sites are numbered in the structure's order.", "The structure's stability wasn't tested in HSE06.", "The values leave out spin–orbit coupling.", "The remaining notes are on the crystal's structure and ground state.", "Where empty 5f levels set the gap, that in r²SCAN can be far narrower than a hybrid functional's, and we haven't tested it against measurement.", "With spin–orbit coupling a gap in r²SCAN is usually too narrow, so it needn't be nearer the real one than the gap without."], "values": {"electronic_permittivity": 3.04, "refractive_index": 1.74, "principal_refractive_indices": [1.736, 1.748, 1.748], "birefringence": 0.012, "reflectance_below_the_gap": 0.074, "electronic_polarisability_Å3_per_formula_unit": 15.7, "electronic_permittivity_tensor": [[3.06, 0, 0], [0, 3.06, 0], [0, 0, 3.01]], "born_charges_e": [{"site": "K1", "mean": 1.28, "tensor": [[1.43, -0.14, 0], [-0.03, 1.33, 0], [0, 0, 1.07]]}, {"site": "K2", "mean": 1.21, "tensor": [[1.21, 0.04, 0], [-0.04, 1.21, 0], [0, 0, 1.22]]}, {"site": "U", "mean": 5.46, "tensor": [[6.09, -0.23, 0], [0.63, 5.24, 0], [0, 0, 5.06]]}, {"site": "Ge", "mean": 3.67, "tensor": [[3.59, 0.63, 0], [-0.63, 3.59, 0], [0, 0, 3.83]]}, {"site": "O1", "mean": -1.57, "tensor": [[-2.68, 0.83, 0], [0.86, -1.2, 0], [0, 0, -0.84]]}, {"site": "O2", "mean": -2.12, "tensor": [[-2.69, 0.04, 1.28], [0.12, -1.29, -0.09], [1.36, -0.09, -2.38]]}]}, "structure": {"cell": {"a": 5.772, "c": 9.747}, "sites": [["K", "2c", 0, 0.5, 0], ["K", "2e", 0, 0, 0.25], ["U", "2d", 0, 0.5, 0.5], ["Ge", "2f", 0.5, 0.5, 0.25], ["O", "4j", 0.2056, 0.1197, 0], ["O", "8k", 0.2657, 0.3852, 0.3447]], "relaxed_in": "r²SCAN", "starting_structure": "a calculated one from the Open Quantum Materials Database"}, "ground_state": {"method": "r²SCAN", "program": "dft", "energy_above_hull_meV_per_atom": 0, "magnetic_order": "none"}, "run_times": {"this_property": ["HSE06 single point (20 atoms, 18 k-points): 45 s on 16 vCPUs (AMD EPYC).", "HSE06 DFPT permittivity and Born charges with their ground state (20 atoms, 18 k-points): 5.8 min on 16 vCPUs (AMD EPYC).", "Together these used 1.8 vCPU-hours."]}}